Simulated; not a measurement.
{"material": "amorphous In₆₂Al₁₆Ga₁₅Sn₇ oxide", "nominal_atomic_percent": {"Al": 6.31, "Ga": 5.92, "In": 24.46, "O": 60.55, "Sn": 2.76}, "how_its_cells_were_made": "The learned potential PET-MAD-S 1.6 cooled 6 melts of about 100 atoms (starting temperature 3200 to 3700 K) at 69 to 82 K/ps, with its pressure corrected to DFT's, to 45% of their starting temperature, and then to 300 K in a few ps. VASP, in r²SCAN+rVV10 without spin, then relaxed each glass's atoms and volume at 0 K. Springs kept the hot anions from pairing. So fast a quench leaves more disorder than a real glass has, and the composition may really crystallise or unmix.", "cell": "Number 4 of 6. One cell's values scatter about the glass's.", "atoms_in_the_cell": {"Al": 6, "Ga": 6, "In": 24, "O": 60, "Sn": 3}, "structure": {"method": "A learned potential's quench, last relaxed in r²SCAN+rVV10 by our DFT code.", "cubic_cell_side_angstrom": 10.753, "positions_angstrom": {"Al": [[8.12, 0.1, 6.58], [7.88, 3.4, 4.18], [5.66, 2.04, 8.82], [7.91, 5.84, 5.89], [6.08, 7.42, 0.12], [5.33, 6.37, 8.19]], "Ga": [[2.48, 4.73, 8.44], [3.22, 9.33, 0.41], [4.91, 2.62, 3.6], [9.2, 7.56, 0.91], [10.28, 5.22, 10.15], [4.05, 7.79, 5.75]], "In": [[10.58, 10.37, 1.2], [8.97, 7.86, 8.22], [1.95, 8.44, 8.06], [7.74, 10.25, 10.39], [10.35, 1.15, 4.34], [1.41, 2.84, 0.0], [5.41, 3.92, 6.56], [10.19, 3.35, 7.14], [0.31, 4.55, 2.59], [5.35, 9.66, 8.33], [1.05, 8.44, 3.19], [2.06, 3.24, 5.13], [8.65, 8.2, 4.3], [4.52, 0.31, 5.7], [2.64, 0.93, 8.48], [2.39, 1.04, 2.73], [4.36, 4.18, 0.53], [7.13, 5.35, 2.33], [4.87, 8.62, 3.01], [1.93, 6.77, 0.58], [3.51, 5.61, 3.36], [8.69, 2.57, 1.16], [7.51, 4.72, 9.27], [4.99, 0.94, 0.82]], "O": [[3.27, 1.58, 4.61], [3.05, 3.46, 9.68], [1.01, 10.23, 8.63], [1.42, 1.0, 0.83], [2.4, 7.25, 6.35], [1.31, 5.56, 9.63], [10.47, 3.72, 0.66], [4.93, 7.84, 7.38], [0.57, 2.02, 5.97], [8.27, 7.55, 6.31], [3.8, 10.73, 10.02], [7.18, 4.22, 5.52], [9.28, 0.91, 2.41], [0.18, 7.35, 7.7], [2.36, 4.81, 1.48], [8.3, 1.81, 4.67], [9.72, 8.63, 2.42], [10.72, 7.6, 4.69], [2.72, 7.39, 2.58], [2.96, 7.91, 9.81], [5.59, 5.99, 9.91], [6.66, 3.21, 8.09], [7.42, 7.15, 1.24], [3.96, 2.47, 1.99], [1.49, 5.21, 4.3], [5.43, 2.64, 10.45], [6.96, 0.55, 1.37], [9.64, 5.12, 6.07], [10.6, 6.28, 1.14], [3.9, 9.33, 4.74], [4.11, 5.18, 7.69], [1.44, 8.94, 0.98], [4.36, 1.93, 7.52], [6.38, 10.58, 6.63], [5.06, 5.5, 1.9], [6.68, 8.52, 9.6], [7.65, 4.22, 0.54], [4.84, 6.86, 4.39], [4.18, 3.97, 4.77], [1.44, 4.47, 6.93], [6.31, 0.5, 9.3], [8.78, 9.94, 8.06], [9.49, 4.05, 8.92], [6.84, 5.79, 7.49], [3.8, 10.37, 1.99], [0.98, 2.63, 3.31], [3.44, 10.07, 7.37], [9.03, 1.52, 7.28], [5.72, 1.01, 4.05], [9.06, 3.97, 2.99], [8.85, 10.24, 5.04], [6.89, 9.18, 3.42], [0.86, 2.11, 8.77], [8.92, 6.49, 9.82], [0.88, 10.49, 3.42], [7.85, 6.27, 4.09], [4.84, 8.34, 0.93], [6.55, 3.33, 3.01], [9.33, 1.01, 10.44], [9.44, 9.08, 10.59]], "Sn": [[0.61, 6.26, 6.0], [10.17, 0.62, 8.66], [7.5, 0.31, 3.41]]}}, "density": {"method": "The volume that VASP's r²SCAN+rVV10 gave after the learned potential's quench.", "known_error": "It was 4% from the measured density (root mean square) in 45 oxide glasses and dense films.", "g_per_cm3": 6.21}, "thermal_conductivity": {"method": "Calculated by the harmonic theory of Allen and Feldman, in r²SCAN+rVV10 without spin, by our plane-wave PAW DFT code. That relaxed the cell's atoms again at its volume, to 0.003 eV/Å, and found its force constants by perturbation theory, at 500 eV and Γ. They were interpolated to 4×4×4 wavevectors, with the long-ranged forces of the Born charges. A mode's diffusivity sums its couplings to the others by the heat flux, and we gave that sum's delta function a Gaussian's standard deviation of 1.1 meV, which is four spacings of the lower half of the modes. The modes have Bose–Einstein statistics, and the structure is frozen at every temperature. Anharmonicity, the long free paths of sound waves, any electrons' heat and a film's interfaces are left out.", "known_error": "It usually reads low, and it failed its check on films. For about 55 bulk oxide glasses at room temperature, it gave a median 0.8 of the measured value, and 0.65 to 1.1 for eight in ten. About a quarter of those were measured as diffusivities, which we multiplied by our own heat capacities. For 19 oxide and nitride films the median was 0.8 too, but that range was 0.5 to 1.6, and it predicted the changes between one laboratory's films no better than assuming none. In–Zn and In–Ga–Zn oxides read 0.45 to 0.75, and no oxide of Hf or Zr could be checked. Other temperatures are nearly unchecked, and the cold values can be much lower still, as Si₃N₄'s was at 100 K.", "at_300_k_w_per_m_k": 0.804, "along_x_y_and_z_at_300_k_w_per_m_k": [0.832, 0.787, 0.793], "by_temperature_w_per_m_k": {"100 K": 0.442, "150 K": 0.588, "200 K": 0.688, "250 K": 0.756, "300 K": 0.804, "400 K": 0.862, "500 K": 0.894, "600 K": 0.912}}, "dielectric_response": {"method": "Perturbation theory in r²SCAN+rVV10 by our DFT code, on a shifted 2×2×2 mesh, with the ions' part from the harmonic modes at Γ. One soft mode can dominate that part in a cell.", "known_error": "These weren't themselves checked against measurements. In 356 oxide cells both constants were a median 2% above those of a method in VASP, whose static constant erred by about 25% against measured oxides. That one was 1.6 to 1.8 times too high for five of nine films with much La or Zr, and only 0.4 to 0.6 of the four highest measured constants, those of Nb₂O₅, SrTa₂O₆, LaLuO₃ and a bismuth borate.", "electronic_dielectric_constant": 4.1, "static_dielectric_constant": 15.2, "mean_born_charges_e": {"Al": 2.82, "Ga": 2.94, "In": 3.27, "O": -2.08, "Sn": 3.98}}, "run_times": ["r²SCAN+rVV10 relaxation, perturbation theory with a field and Allen–Feldman sums in our DFT code (99 atoms): 606 s on 16 vCPUs (AMD EPYC)."]}